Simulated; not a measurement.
{"formula": "Dy(H2PO2)3", "space_group": "C2/m", "property": "Bader charges", "method": {"name": "r²SCAN+rVV10, with Bader's analysis of the density", "program": "our DFT code", "known_error": "In our tests on ten compounds of lanthanides with 4f in the core, our DFT code's charge on the lanthanide was 0.03 to 0.08 e higher than VASP's, and no other element's differed by more."}, "notes": ["A Bader charge is not an oxidation state: in a salt it's usually smaller, and in an alloy it also counts how the atoms share the space.", "Our own script averages the atoms' charges, and gives any maximum of the density on a bond between two like atoms of a non-metal or metalloid to those atoms.", "The remaining notes are on the crystal's structure and ground state.", "Dy is calculated as trivalent, with its 4f electrons held in the core, so their moment and levels are left out. Its PAW file is pslibrary's, regenerated with an added f projector that was set by agreement with VASP.", "The gap in r²SCAN+rVV10 is usually too narrow, but the 4f levels that are left out, above all Pr's and Tb's, can really lie inside a wide gap, and make the real one narrower still."], "structure": {"cell": {"a": 13.755, "b": 5.733, "c": 11.86, "beta": 121.88}, "sites": [["Dy", "2a", 0, 0, 0], ["Dy", "2c", 0, 0, 0.5], ["H", "4i", 0.2029, 0, 0.3887], ["H", "4i", 0.2829, 0, 0.2664], ["H", "4i", 0.3238, 0, 0.6464], ["H", "4i", 0.5152, 0, 0.7668], ["H", "8j", 0.2384, 0.1941, 0.8739], ["P", "4i", 0.1694, 0, 0.8566], ["P", "4i", 0.3093, 0, 0.3985], ["P", "4i", 0.4178, 0, 0.7779], ["O", "4i", 0.0657, 0, 0.7168], ["O", "4i", 0.1459, 0, 0.9679], ["O", "8j", 0.0847, 0.2762, 0.1562], ["O", "8j", 0.1287, 0.2755, 0.5353]], "relaxed_in": "r²SCAN+rVV10", "starting_structure": "a calculated one from the Materials Project"}, "values": {"mean_charges_e": {"Dy": 2.35, "H": -0.57, "P": 3.44, "O": -1.55}, "mean_basin_volumes_Å3": {"Dy": 13.6, "H": 9.9, "P": 4.9, "O": 18.2}}, "ground_state": {"method": "r²SCAN+rVV10", "program": "our DFT code", "energy_above_hull_meV_per_atom": 75, "magnetic_order_without_4f_moments": "none"}, "run_times": {"this_property": ["Our DFT code, r²SCAN+rVV10 single point with Bader charges (32 atoms, 120 k-points): 21 s on 16 vCPUs (AMD EPYC)."]}}